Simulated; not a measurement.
{"formula": "CsRhTe2", "space_group": "R-3m", "property": "Bader charges", "method": {"name": "r²SCAN+rVV10, with Bader's analysis of the density", "program": "our DFT code", "known_error": "In our tests on over 100 crystals, our DFT code's and VASP's mean charges of an element differed by 0.01 e in the median, and by about 0.3 e at most, in perchlorates, where our DFT code's match a calculation with all the electrons."}, "notes": ["A Bader charge is not an oxidation state: in a salt it's usually smaller, and in an alloy it also counts how the atoms share the space.", "Our own script averages the atoms' charges, and gives any maximum of the density on a bond between two like atoms of a non-metal or metalloid to those atoms.", "The values leave out spin–orbit coupling.", "The remaining notes are on the crystal's structure and ground state.", "Without spin–orbit coupling, a narrow gap in r²SCAN+rVV10 of a compound of Sb, Te, Hg or Tl can be too wide as well as too narrow.", "With spin–orbit coupling a gap in r²SCAN+rVV10 is usually too narrow, so it needn't be nearer the real one than the gap without."], "structure": {"cell": {"a": 4.137, "c": 24.6}, "sites": [["Cs", "3a", 0, 0, 0], ["Rh", "3b", 0, 0, 0.5], ["Te", "6c", 0, 0, 0.2182]], "relaxed_in": "r²SCAN+rVV10", "starting_structure": "a calculated one from the Alexandria database"}, "values": {"mean_charges_e": {"Cs": 0.71, "Rh": -0.08, "Te": -0.31}, "mean_basin_volumes_Å3": {"Cs": 36.4, "Rh": 18.8, "Te": 33.2}}, "ground_state": {"method": "r²SCAN+rVV10", "program": "our DFT code", "energy_above_hull_meV_per_atom": 39, "magnetic_order": "none"}, "run_times": {"this_property": ["Our DFT code, r²SCAN+rVV10 single point with Bader charges (4 atoms, 392 k-points): 17 s on 4 vCPUs (Intel Xeon)."]}}